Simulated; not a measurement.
{"formula": "Ca4P6O19", "space_group": "P-1", "property": "dielectric response", "method": {"name": "r²SCAN perturbation theory, at 0 K", "program": "dft", "known_error": "In our tests against measurements, in r²SCAN, electronic permittivities of main-group and closed-shell compounds were typically 4% too high (65 crystals), and static ones under 20 were 4% off (85, mostly measured at room temperature)."}, "notes": ["The indices and the reflectance, at normal incidence, hold well below the gap and above the vibrations, and the polarisability is by Clausius and Mossotti's relation. A single permittivity is a mean over directions, and the single index and the reflectance follow from the mean electronic permittivity. The principal indices are listed lowest first, and the birefringence is their spread.", "Tensors have x along a and y in the plane of a and b, and a Born tensor is that of the atom at its site's listed position, with a row for each direction of the field. An element's sites are numbered in the structure's order.", "The listed frequencies are harmonic, at Γ and transverse, with each degenerate set given once. Stability away from Γ wasn't calculated.", "The remaining notes are on the crystal's structure and ground state.", "The gap in r²SCAN is typically 20 to 30% too narrow, by our tests."], "structure": {"cell": {"a": 6.872, "b": 9.173, "c": 12.82, "alpha": 109.59, "beta": 99.91, "gamma": 91.63}, "sites": [["Ca", "2i", 0.0264, 0.1837, 0.1478], ["Ca", "2i", 0.0986, 0.6484, 0.3338], ["Ca", "2i", 0.1878, 0.0094, 0.6348], ["Ca", "2i", 0.3537, 0.8716, 0.1223], ["P", "2i", 0.125, 0.1875, 0.88], ["P", "2i", 0.2049, 0.6307, 0.6212], ["P", "2i", 0.2728, 0.0526, 0.3754], ["P", "2i", 0.2857, 0.4621, 0.0923], ["P", "2i", 0.3733, 0.3314, 0.5833], ["P", "2i", 0.465, 0.759, 0.8496], ["O", "2i", 0.0023, 0.1172, 0.9436], ["O", "2i", 0.0061, 0.7753, 0.2126], ["O", "2i", 0.0496, 0.5941, 0.6795], ["O", "2i", 0.1113, 0.0958, 0.2973], ["O", "2i", 0.1286, 0.4324, 0.1523], ["O", "2i", 0.1601, 0.7245, 0.5462], ["O", "2i", 0.1792, 0.9681, 0.4417], ["O", "2i", 0.2197, 0.2677, 0.6307], ["O", "2i", 0.2404, 0.35, 0.9652], ["O", "2i", 0.2891, 0.0892, 0.8369], ["O", "2i", 0.2887, 0.477, 0.5504], ["O", "2i", 0.3066, 0.8138, 0.9163], ["O", "2i", 0.3355, 0.6204, 0.0943], ["O", "2i", 0.3502, 0.1336, 0.1202], ["O", "2i", 0.3892, 0.2156, 0.4635], ["O", "2i", 0.3902, 0.7255, 0.7181], ["O", "2i", 0.4241, 0.6185, 0.3492], ["O", "2i", 0.4378, 0.9725, 0.3201], ["O", "2i", 0.4901, 0.4047, 0.1422]], "relaxed_in": "r²SCAN", "starting_structure": "a calculated one from the Materials Project"}, "values": {"static_permittivity": 8.07, "electronic_permittivity": 2.59, "ionic_permittivity": 5.49, "refractive_index": 1.61, "principal_refractive_indices": [1.601, 1.609, 1.614], "birefringence": 0.013, "reflectance_below_the_gap": 0.054, "electronic_polarisability_Å3_per_formula_unit": 30.8, "static_permittivity_tensor": [[8.85, -0.88, -1.43], [-0.88, 7.05, 1.43], [-1.43, 1.43, 8.33]], "electronic_permittivity_tensor": [[2.58, -0.01, 0.01], [-0.01, 2.58, 0.02], [0.01, 0.02, 2.59]], "born_charges_e": [{"site": "Ca1", "mean": 2.48, "tensor": [[2.57, 0.03, -0.06], [0.03, 2.48, -0.2], [-0.06, -0.19, 2.4]]}, {"site": "Ca2", "mean": 2.55, "tensor": [[2.68, -0.1, -0.03], [-0.01, 2.5, -0.16], [-0.01, -0.18, 2.47]]}, {"site": "Ca3", "mean": 2.46, "tensor": [[2.48, 0.09, -0.13], [0.03, 2.43, 0.01], [-0.12, -0.12, 2.48]]}, {"site": "Ca4", "mean": 2.54, "tensor": [[2.5, 0.14, -0.11], [-0.01, 2.67, 0.15], [-0.04, 0.1, 2.45]]}, {"site": "P1", "mean": 3.51, "tensor": [[3.42, 0.06, 0.04], [0.09, 3.16, 0], [0.3, 0.47, 3.95]]}, {"site": "P2", "mean": 3.52, "tensor": [[3.32, -0.05, -0.04], [-0.34, 3.68, 0.15], [0.42, 0.07, 3.55]]}, {"site": "P3", "mean": 3.48, "tensor": [[3.43, -0.05, -0.15], [0.16, 3.3, 0.18], [0.22, 0.34, 3.72]]}, {"site": "P4", "mean": 3.64, "tensor": [[3.28, -0.04, 0.3], [-0.29, 3.86, 0.2], [0.05, 0.1, 3.8]]}, {"site": "P5", "mean": 3.55, "tensor": [[3.5, -0.05, 0.41], [-0.15, 3.76, 0.28], [-0.2, 0.63, 3.4]]}, {"site": "P6", "mean": 3.52, "tensor": [[3.59, -0.54, 0.37], [0.09, 3.34, 0.22], [-0.01, -0.29, 3.64]]}, {"site": "O1", "mean": -1.7, "tensor": [[-1.76, -0.41, 0.26], [-0.4, -1.59, 0.31], [0.19, 0.2, -1.74]]}, {"site": "O2", "mean": -1.67, "tensor": [[-1.41, 0.32, -0.33], [0.29, -1.58, 0.48], [-0.36, 0.53, -2.02]]}, {"site": "O3", "mean": -1.5, "tensor": [[-1.68, -0.4, 0.43], [-0.24, -1.5, 0], [0.19, -0.01, -1.33]]}, {"site": "O4", "mean": -1.67, "tensor": [[-1.66, 0.29, -0.33], [0.21, -1.5, 0.39], [-0.47, 0.48, -1.86]]}, {"site": "O5", "mean": -1.54, "tensor": [[-1.59, -0.37, 0.39], [-0.17, -1.55, -0.05], [0.43, 0.08, -1.46]]}, {"site": "O6", "mean": -1.55, "tensor": [[-1.07, 0.15, -0.08], [0.1, -1.95, 0.39], [-0.08, 0.42, -1.64]]}, {"site": "O7", "mean": -1.67, "tensor": [[-1.53, -0.33, 0.25], [-0.4, -1.71, 0.41], [0.2, 0.35, -1.78]]}, {"site": "O8", "mean": -1.57, "tensor": [[-1.83, -0.32, 0.23], [-0.37, -1.72, 0.15], [0.36, 0.13, -1.16]]}, {"site": "O9", "mean": -1.8, "tensor": [[-1.02, -0.33, -0.4], [-0.27, -1.57, -0.95], [-0.37, -1.17, -2.81]]}, {"site": "O10", "mean": -1.69, "tensor": [[-2.15, 0.34, 0.2], [0.39, -1.28, -0.15], [0.24, -0.23, -1.63]]}, {"site": "O11", "mean": -1.72, "tensor": [[-1.35, 0.79, 0.12], [0.92, -2.71, -0.23], [0.26, -0.46, -1.11]]}, {"site": "O12", "mean": -1.6, "tensor": [[-2.12, 0.21, 0.28], [0.21, -1.05, -0.04], [0.38, 0.02, -1.63]]}, {"site": "O13", "mean": -1.58, "tensor": [[-1.05, -0.13, 0.02], [-0.22, -2.65, -0.1], [0.02, -0.15, -1.05]]}, {"site": "O14", "mean": -1.59, "tensor": [[-1.96, -0.31, -0.12], [-0.44, -1.73, -0.09], [-0.16, -0.06, -1.09]]}, {"site": "O15", "mean": -1.76, "tensor": [[-1.04, -0.18, -0.06], [-0.2, -1.65, -1.13], [-0.03, -1.14, -2.59]]}, {"site": "O16", "mean": -1.75, "tensor": [[-1.42, -0.1, -0.9], [-0.16, -1.0, -0.18], [-0.85, -0.05, -2.83]]}, {"site": "O17", "mean": -1.54, "tensor": [[-2.22, 0.01, -0.52], [0.04, -1.07, -0.09], [-0.47, -0.15, -1.32]]}, {"site": "O18", "mean": -1.66, "tensor": [[-2.16, 0.28, 0.37], [0.33, -1.15, -0.18], [0.38, -0.16, -1.67]]}, {"site": "O19", "mean": -1.69, "tensor": [[-1.74, 1.01, -0.42], [0.78, -2.2, 0.25], [-0.43, 0.45, -1.12]]}], "infrared_active_frequencies_cm-1": [44, 82, 86, 91, 95, 109, 123, 124, 131, 135, 145, 153, 157, 161, 167, 179, 182, 191, 200, 205, 208, 217, 223, 228, 234, 250, 255, 260, 266, 270, 283, 295, 306, 318, 325, 339, 346, 366, 370, 381, 387, 395, 404, 422, 430, 449, 476, 486, 493, 506, 514, 517, 527, 538, 547, 555, 563, 583, 588, 605, 676, 701, 736, 754, 781, 920, 965, 977, 1010, 1034, 1058, 1073, 1083, 1089, 1101, 1118, 1126, 1141, 1145, 1165, 1231, 1252, 1269, 1302], "permittivity_that_each_adds": [0.56, 0.17, 0.28, 0.24, 0.04, 0.11, 0.1, 0.04, 0.36, 0.32, 0.03, 0.03, 0.14, 0.13, 0.08, 0.04, 0.05, 0.01, 0.08, 0.05, 0.07, 0.12, 0.03, 0.12, 0.04, 0.15, 0.36, 0.04, 0.06, 0.04, 0.1, 0.06, 0.13, 0.05, 0.02, 0.01, 0.01, 0.01, 0.01, 0.01, 0.0, 0.01, 0.01, 0.0, 0.03, 0.0, 0.18, 0.01, 0.09, 0.06, 0.07, 0.08, 0.04, 0.0, 0.01, 0.02, 0.01, 0.0, 0.0, 0.0, 0.01, 0.02, 0.0, 0.0, 0.01, 0.1, 0.05, 0.01, 0.06, 0.01, 0.04, 0.05, 0.01, 0.03, 0.01, 0.03, 0.02, 0.01, 0.0, 0.02, 0.02, 0.03, 0.02, 0.01], "other_optical_frequencies_cm-1": [56, 59, 67, 80, 87, 97, 107, 109, 118, 121, 128, 132, 138, 141, 155, 157, 163, 168, 173, 174, 190, 200, 201, 207, 212, 214, 228, 236, 247, 255, 264, 269, 271, 282, 291, 303, 317, 331, 336, 350, 360, 369, 375, 380, 401, 403, 422, 431, 447, 482, 488, 501, 503, 511, 526, 533, 543, 555, 560, 572, 579, 589, 606, 682, 714, 729, 756, 787, 922, 959, 984, 1011, 1046, 1058, 1075, 1080, 1088, 1103, 1108, 1134, 1138, 1158, 1182, 1214, 1238, 1268, 1290], "highest_polar_longitudinal_frequency_cm-1": 1331}, "ground_state": {"method": "r²SCAN", "program": "dft", "energy_above_hull_meV_per_atom": 1, "magnetic_order": "none"}, "notes_on_the_results": {"notes": ["Of the 5.49 that the ions add to the mean permittivity, 0.56 comes from the vibration at 44 cm⁻¹ (kinetic energy 61% O, 20% Ca and 19% P). The polar vibrations' mean frequency, weighted by what each adds and taken over inverse squares, is 106 cm⁻¹.", "The lowest optical vibration's kinetic energy is 61% O, 20% Ca and 19% P, and the highest one's 58% O and 42% P.", "The structure's symmetry forbids piezoelectricity."]}, "run_times": {"this_property": ["r²SCAN DFPT Γ-point phonons, permittivity and Born charges with their ground state (58 atoms, 18 k-points, further k-points of its own for the field's response): 5.6 min on 16 vCPUs (AMD EPYC)."]}}